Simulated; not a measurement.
{"formula": "CoNiPd3", "space_group": "P2_1/m", "property": "orbital make-up of the electronic states", "method": {"name": "r²SCAN, with Löwdin's projections of the states", "program": "our DFT code", "known_error": "In our tests on 61 crystals, our DFT code and VASP agreed within 0.05 eV on a centre and 1 point on a share nine times in ten, but another choice of orbitals often changes a share by 10 to 60% of itself, and typically moves a centre by 0.1 eV, or by 0.3 for an early metal's d and 0.7 for a metal's p."}, "notes": ["Our DFT code projects the states on free atoms' orbitals, made orthogonal by Löwdin's method, and our own script averages over energy, so counts and shares are approximate.", "A shell's centre is the mean energy of the middle 80% of its filled states, over all its element's atoms, and its marks are the means around their 10% and 90% points. Its count includes its share of the bonds, so a formally empty shell has one too.", "Energies are from the Fermi level, and states are counted down to −12 eV. A shell may have gaps between its marks, so its centre is a mean and needn't be a level. Weight in a distant band can pull a mark far out, and the centre too.", "Densities of states are of both spins, and are converged to about 5%, except beside narrow peaks and in dips. Those at the Fermi level are averaged over about 0.1 eV, so beside a steep edge they take in its tail.", "The rest of the states lies in shells that aren't named, such as most elements' outer s, or in no orbital, as between the atoms. Most metals' empty p shells aren't projected on, so their neighbours' counts and shares take in part of that weight.", "The remaining notes are on the crystal's structure and ground state.", "r²SCAN puts the magnetic metals Cr, Fe and Co too low in energy beside many of their compounds, so one that has been made can seem unstable, most of all where that element is among its competing phases.", "r²SCAN can give a metal moments that are too large, or that the real one lacks, and can choose the wrong order."], "values": {"filled_shells": {"Co 3d": {"electrons_per_atom": 7.6, "centre_eV": -2.83, "lower_mark_eV": -4.9, "upper_mark_eV": -0.7}, "Ni 3d": {"electrons_per_atom": 8.7, "centre_eV": -2.09, "lower_mark_eV": -4.1, "upper_mark_eV": -0.6}, "Pd 4d": {"electrons_per_atom": 9.3, "centre_eV": -3.01, "lower_mark_eV": -5.1, "upper_mark_eV": -0.9}}, "states_at_the_fermi_level_per_eV_per_atom": 0.91, "mean_states_per_eV_per_atom_in_ranges_from_the_fermi_level": {"−1.5 to 0 eV": 1.54, "−0.3 to 0 eV": 0.92, "0 to 0.3 eV": 0.89, "0 to 1.5 eV": 0.69}, "shares_at_the_fermi_level_percent": {"Pd 4d": 34, "Co 3d": 28, "Ni 3d": 26, "the rest": 11}, "states_at_the_fermi_level_per_eV_per_atom_of_its_element": {"Co 3d": 1.27, "Ni 3d": 1.21, "Pd 4d": 0.52}}, "structure": {"cell": {"a": 5.931, "b": 3.812, "c": 5.942, "beta": 90.58}, "sites": [["Co", "2e", 0.0503, 0.25, 0.3382], ["Ni", "2e", 0.8607, 0.25, 0.9577], ["Pd", "2e", 0.2302, 0.25, 0.7471], ["Pd", "2e", 0.4404, 0.25, 0.148], ["Pd", "2e", 0.67, 0.25, 0.5567]], "relaxed_in": "r²SCAN", "starting_structure": "a calculated one from the Alexandria database"}, "ground_state": {"method": "r²SCAN", "program": "our DFT code", "energy_above_hull_meV_per_atom": 34, "magnetic_order": "ferromagnetic"}, "notes_on_the_results": {"notes": ["Within 1.5 eV of the Fermi level the density of states, per eV and atom and averaged over about 0.1 eV, is highest (2.12) at −1.20 eV. Within 1.5 eV of the Fermi level it is lowest (0.34) at the upper end of that range."]}, "run_times": {"this_property": ["Our DFT code, r²SCAN single point with density of states (10 atoms, 324 k-points, 2,057-point k-mesh for the density of states, spin-polarised): 1.9 min on 16 vCPUs (AMD EPYC)."]}}